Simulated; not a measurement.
{"formula": "YPt3P", "space_group": "P4mm", "property": "surface energy and work function", "of": {"face": "(1 0 0)", "termination": "half a plane of YPt, with Pt2P at 1.99 Å beneath it as cut"}, "method": {"name": "r²SCAN on a slab", "program": "our DFT code", "known_error": "In our r²SCAN tests, work functions were 0.2 eV too low on average and up to 0.7 (37 faces of 16 crystals), and five elements' mean surface energies within 21% of measurement; compounds' are untested."}, "notes": ["The surface stress is rough: in our test on one face of a metal, it went from 0.8 to 1.9 N/m with the mesh and the thickness.", "The cut leaves half of one plane on each side, and a face that ends in a whole plane can have very different values.", "The cut breaks 27.5 Y–Pt (2.95 to 3.47 Å), 13.8 Pt–Pt (2.80 to 2.81 Å), 9.2 Y–P (3.12 Å) and 4.6 Pt–P (2.36 Å) bonds per nm², for the two new faces together.", "The slab is bare and stoichiometric. A learned potential (PET-OMat) chose its cut and starting positions, from which r²SCAN relaxed it. A reconstruction may have been missed, and no other thickness was tried.", "The values leave out spin–orbit coupling."], "values": {"surface_energy_J_per_m2": 1.72, "work_function_eV": 4.12, "tensile_surface_stress_averaged_over_directions_N_per_m": 1.9, "outer_atoms_move_out_from_slab_middle_A": {"Y": -0.23, "Pt": -0.03}}, "structure": {"cell": {"a": 3.977, "c": 5.485}, "sites": [["Y", "1a", 0, 0, 0], ["Pt", "1b", 0.5, 0.5, 0.1596], ["Pt", "2c", 0.5, 0, 0.5193], ["P", "1b", 0.5, 0.5, 0.7526]], "relaxed_in": "r²SCAN", "starting_structure": "a calculated one, made by putting other elements into a structure from the Materials Project or the Crystallography Open Database and relaxing it with the learned potential PET-OMat", "slab": {"atoms": 40, "thickness_A": 15.9, "surface_cell": {"a": 3.98, "b": 10.97, "gamma": 90.0}}}, "ground_state": {"method": "r²SCAN", "program": "our DFT code", "energy_above_hull_meV_per_atom": 0, "magnetic_order": "none"}, "notes_on_the_results": {"notes": ["Another cut of this face gives 1.66 J/m², as the mean of its two sides.", "The remaining notes are on the crystal's structure and ground state.", "An estimate puts this formula's other structure higher. It rests on a stored DFT result in VASP's r²SCAN, shifted by a fit to the scale of our DFT code's r²SCAN. Only the shift depends on a structure that a learned potential relaxed."]}, "run_times": {"this_property": ["The learned potential PET-OMat, first guess at the structure, which DFT may not use (5 atoms): 8 s on 4 vCPUs (AMD EPYC).", "The learned potential PET-OMat, screening and relaxations of candidate slabs, 3 runs (at most 112 atoms): from 30 s (1 face) to 2.4 min (12 faces) on 16 vCPUs (Intel Xeon), summing to 3.7 min.", "Our DFT code, r²SCAN relaxation in a fixed cell, 4 runs (cell with vacuum): from 16 s (15 atoms, 100 k-points, 4 steps) to 82 s (30 atoms, 49 k-points, 6 steps) on 16 vCPUs, summing to 3.5 min.", "Our DFT code, r²SCAN single point, 4 runs: from 15 s (10 atoms, 1,190 k-points) to 58 s (40 atoms, 70 k-points, cell with vacuum) on 16 vCPUs, summing to 2.5 min.", "Our DFT code, r²SCAN single point, 4 runs: from 23 s (5 atoms, 2,380 k-points) to 2.1 min (5 atoms, 2,600 k-points) on 4 vCPUs (AMD EPYC), summing to 3.5 min.", "Together these used 2.8 vCPU-hours.", "These runs were for 4 cuts of its faces together."]}}